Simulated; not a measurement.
{"formula": "Sr2InRuO6", "space_group": "P2_1/c", "property": "electronic permittivity and Born charges", "method": {"name": "HSE06 perturbation theory, with the ions held, on the structure from r²SCAN, in its magnetic order and averaged over that order's domains", "program": "dft", "known_error": "In our tests of HSE06 on 15 magnetic insulators, beside four in which it gave no value or didn't finish, the electronic permittivity was typically 6% from the measured one, and no crystal's mean error was much over 10%, except in two compounds of Eu, whose values were 20 and 51% too high, but no tested crystal had a moment on a 4d or 5d metal."}, "notes": ["The indices and the reflectance, at normal incidence, hold well below the gap and above the vibrations, and the polarisability is by Clausius and Mossotti's relation. A single permittivity is a mean over directions, and the single index and the reflectance follow from the mean electronic permittivity. The principal indices are listed lowest first, and the birefringence is their spread.", "Tensors have x along a and y in the plane of a and b, and a Born tensor is that of the atom at its site's listed position, with a row for each direction of the field. An element's sites are numbered in the structure's order.", "The structure's stability wasn't tested in HSE06.", "The remaining notes are on the crystal's structure and ground state.", "r²SCAN can choose the wrong magnetic order, or give one to a crystal that really has none."], "caution": "Some of these results are doubtful; see the notes after them.", "values": {"electronic_permittivity": 5.04, "refractive_index": 2.25, "principal_refractive_indices": [2.24, 2.249, 2.25], "birefringence": 0.01, "reflectance_below_the_gap": 0.147, "electronic_polarisability_Å3_per_formula_unit": 17.9, "electronic_permittivity_tensor": [[5.05, 0, -0.02], [0, 5.06, 0], [-0.02, 0, 5.02]], "born_charges_e": [{"site": "Sr", "mean": 2.51, "tensor": [[2.55, -0.14, -0.11], [-0.18, 2.5, 0.06], [0.07, 0.13, 2.49]]}, {"site": "In", "mean": 4.64, "tensor": [[4.63, -0.37, 0.56], [0.35, 4.66, 0.01], [-0.5, 0.09, 4.64]]}, {"site": "Ru", "mean": 6.12, "tensor": [[6.13, -0.31, -0.49], [0.22, 6.1, -0.05], [0.38, -0.07, 6.14]]}, {"site": "O1", "mean": -2.63, "tensor": [[-1.84, 0, -0.42], [-0.08, -1.64, 0.12], [-0.51, 0.13, -4.42]]}, {"site": "O2", "mean": -2.63, "tensor": [[-3.35, 1.3, 0.25], [1.37, -2.8, -0.21], [0.27, -0.13, -1.73]]}, {"site": "O3", "mean": -2.64, "tensor": [[-2.74, -1.34, 0.25], [-1.34, -3.44, 0.36], [0.23, 0.28, -1.73]]}]}, "structure": {"cell": {"a": 5.689, "b": 5.7, "c": 9.83, "beta": 125.15}, "sites": [["Sr", "4e", 0.2563, 0.0308, 0.7503], ["In", "2a", 0, 0, 0], ["Ru", "2d", 0.5, 0, 0.5], ["O", "4e", 0.1938, 0.0133, 0.262], ["O", "4e", 0.2639, 0.7054, 0.0352], ["O", "4e", 0.3333, 0.2274, 0.0365]], "relaxed_in": "r²SCAN", "starting_structure": "a calculated one from the Alexandria database"}, "ground_state": {"method": "r²SCAN", "program": "dft", "energy_above_hull_meV_per_atom": 0, "magnetic_order": "antiferromagnetic"}, "notes_on_the_results": {"notes": ["Where the gap without exact exchange is narrow or closed, as it is here, HSE06's electronic permittivity can be far off.", "The remaining notes are on the crystal's structure and ground state.", "Without a U, the gap in r²SCAN of a compound with moments on an open d shell can be several times too narrow.", "The ground state leaves out spin–orbit coupling, which is strong on Ru, and can change or remove the moments, and with them the order and any gap."]}, "run_times": {"this_property": ["HSE06 single point (40 atoms, 16 k-points, spin-polarised): 51 s on 16 vCPUs (AMD EPYC).", "HSE06 DFPT permittivity and Born charges with their ground state (40 atoms, 16 k-points, further k-points of its own for the field's response, spin-polarised): 22 min on 32 vCPUs (AMD EPYC).", "Together these used 12 vCPU-hours."]}}